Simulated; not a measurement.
{"formula": "BiOBr", "space_group": "P4/nmm", "property": "the electronic and static permittivities, Born charges and optical vibrations at Γ", "method": {"name": "the dielectric response, starting from the crystal as relaxed in HSEsol", "program": "our DFT code", "run_in": "HSEsol", "as_run": ["Our DFT code calculated the response to a field and the vibrations at Γ by perturbation theory in HSEsol, for the relaxed crystal."], "by_quantity": ["birefringence: HSEsol, of the electrons alone, at long wavelengths; in size", "refractive index: HSEsol, of the electrons alone, at long wavelengths"], "in_general": "Perturbation theory gives the electronic permittivity and, except in most magnets, the Born charges. Where it can't take the ground state's functional, another stands in. Harmonic vibrations give the ions' part. Against measurements, r²SCAN's electronic permittivity was typically 5% off (HSE06's 2%), at worst 31% high or 66% low, and the top frequency 3%. Across 120 crystals, r²SCAN's static permittivity was typically 4% off below 20, and 21% above. Our DFT code gives the electrons' response and force constants. A repeat uses VASP. Our own scripts take slopes where runs give only forces or Berry phases, impose symmetry and sum rules, find the modes, and apply Gonze and Lee's formulas."}, "notes": ["Our DFT code calculated the response to a field and the vibrations at Γ by perturbation theory in HSEsol, for the relaxed crystal."], "values": {"electronic_permittivity": 5.66, "static_permittivity": 42.4, "refractive_index": 2.38, "birefringence": 0.395, "lowest_optical_vibration_at_Γ_in_cm⁻¹": 63, "highest_vibration_at_Γ_without_the_longitudinal_shift_in_cm⁻¹": 495, "highest_vibration_at_Γ_with_the_longitudinal_shift_in_cm⁻¹": 547}, "structure": {"origin_choice": 2, "cell": {"a": 3.877, "c": 8.388}, "sites": [["Bi", "2c", 0.25, 0.25, 0.1473], ["O", "2a", 0.75, 0.25, 0], ["Br", "2c", 0.25, 0.25, 0.6677]], "relaxed_in": "HSEsol", "starting_structure": "a measured one from the Crystallography Open Database"}, "notes_on_the_results": {"notes": ["Electronic permittivity ε∞, with the ions held: 6.27 in the plane of a and b and 4.45 along c, with a mean of 5.66. Well below the gap and above the vibrations, the mean gives a refractive index of 2.380, and the birefringence is 0.395, with the lower index for a field along c.", "Born charges in e, as means over directions: Bi +4.83 (principal values +3.14, +5.68 and +5.68), O −3.09 (principal values −3.58, −3.58 and −2.11), Br −1.74 (principal values −2.10, −2.10 and −1.03).", "Static permittivity, with the ions free and the cell held: 59.8 in the plane of a and b and 7.51 along c, with a mean of 42.4. Of the 36.7 that the ions add to the mean, 30.3 comes from the vibration at 63 cm⁻¹ (kinetic energy 70% Br and 29% Bi) and 5.40 from that at 274 cm⁻¹ (94% O). The polar vibrations' mean frequency, weighted by what each adds and taken over inverse squares, is 69 cm⁻¹.", "Optical vibrations at Γ, without the longitudinal shift, in cm⁻¹: 63* (×2), 68 (×2), 83 (×2), 108, 109*, 170, 274* (×2), 396, 443 (×2), 495*. Those marked * are infrared-active. The lowest one's kinetic energy is 70% Br and 29% Bi, and the highest one's 94% O. With the field that a long polar wave brings, the highest frequency in any direction is 547 cm⁻¹."]}, "run_times": {"this_calculation": ["Our DFT code, HSEsol DFPT Γ-point phonons with their ground state (6 atoms, 128 k-points): 2.6 min on 32 vCPUs (Intel Xeon).", "Our DFT code, HSEsol single point (6 atoms, 75 k-points): 19 s on 16 vCPUs (Intel Xeon).", "Our DFT code, HSEsol DFPT permittivity and Born charges with their ground state (6 atoms, 75 k-points, 144-point k-mesh for the field's response in a reduced basis, 18-point k-mesh for the exact exchange in that response): 4.5 min on 16 vCPUs (AMD EPYC).", "Together these used 2.7 vCPU-hours."]}}